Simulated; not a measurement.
{"formula": "ZnSe0.927O0.073", "space_group": "F-43m", "property": "random alloy", "of": {"alloy": "ZnSe1-xOx", "x": 0.073}, "method": {"name": "r²SCAN on a special quasirandom cell of 110 atoms, at 0 K and without the entropy of mixing; the gap is HSE06's without spin–orbit coupling, self-consistent on one k-point, plus what a dense mesh adds in the end members, and with degenerate band edges averaged", "program": "The DFT code, and icet 4.0 for the arrangement", "known_error": "In our tests on 150 semiconductors to which it gave 1 to 4 eV, HSE06 missed the measured gap by 0.3 eV on average, and was up to about 1 eV too narrow in ionic ones."}, "notes": ["In our tests two codes' mixing energies differed by up to 1.3 meV per atom, which here would be 0.04 eV in the interaction parameter.", "The cell holds only 4 O atoms, so it is a rough stand-in for a random alloy, above all for the bowing.", "The distances are means over each shared site's 4 nearest atoms.", "The formation energy is relative to hcp Zn, trigonal Se and O₂ molecules."], "structure": {"cell": {"a": 5.58}, "sites": [["Zn", "4a", 0, 0, 0], [{"Se": 0.927, "O": 0.073}, "4c", 0.25, 0.25, 0.25]], "relaxed_in": "r²SCAN", "starting_structure": "one between the relaxed ZnSe and ZnO, both begun in the structure of ZnSe, which is a measured one from the Crystallography Open Database"}, "values": {"band_gap_eV": 1.95, "band_gap_with_spin_orbit_eV": 1.82, "gap_type": "direct", "valence_top_at": "Γ", "conduction_bottom_at": "Γ", "bowing_at_this_x_eV": 6.93, "bowing_with_spin_orbit_eV": 7.16, "end_members_gaps_in_this_structure_eV": {"ZnSe": 2.42, "ZnO": 2.41}, "mixing_energy_meV_per_atom": 35.0, "interaction_parameter_eV_per_shared_site": 1.038, "formation_energy_eV_per_atom": -0.872, "density_g_per_cm3": 5.34, "volume_Å3_per_atom": 21.72, "volume_above_vegards_law_percent": -0.3, "mean_nearest_neighbour_distances_Å": {"Zn–Se": 2.45, "Zn–O": 2.06}}, "ground_state": {"method": "r²SCAN", "program": "dft", "energy_above_hull_meV_per_atom": 35}, "notes_on_the_results": {"notes": ["The gap with spin–orbit coupling is HSE06's, less the 0.13 eV that the coupling takes from r²SCAN's gap in this cell.", "The structure is the supercell's average, in ZnSe's symmetry, and the atoms lie up to 0.48 Å from its sites. A learned potential took the relaxation's first steps, and DFT finished it."]}, "run_times": {"this_property": ["r²SCAN single point, 2 runs (2 atoms): 5 s (6×6×6 k-mesh, spin-polarised) and 5 s (9×9×9 k-mesh) on 4 vCPUs (Intel Xeon).", "r²SCAN relaxation (2 atoms, 6×6×6 k-mesh, 4 steps): 4 s on 4 vCPUs (Intel Xeon).", "r²SCAN single point with band energies, 2 runs (2 atoms, 6×6×6 k-mesh): 4 s (bands at 51 k-points) and 4 s (bands at 2 k-points) on 4 vCPUs (Intel Xeon).", "The learned potential PET-MAD, first guess at the structure, which DFT may not use (2 atoms): 13 s on 4 vCPUs (AMD EPYC).", "r²SCAN single point, 4 runs (2 atoms): from 3 s (7×7×7 k-mesh, spin-polarised) to 5 s (440 k-points) on 4 vCPUs (AMD EPYC), summing to 15 s.", "r²SCAN relaxation (2 atoms, 7×7×7 k-mesh, 4 steps): 4 s on 4 vCPUs (AMD EPYC).", "r²SCAN relaxation (110 atoms, 2×2×2 k-mesh, 4 steps): 92 s on 16 vCPUs (AMD EPYC).", "r²SCAN single point with band energies, 4 runs (2 atoms): from 2 s (7×7×7 k-mesh, bands at 96 k-points) to 3 s (55 k-points, bands at 1 k-point) on 4 vCPUs (AMD EPYC), summing to 10 s.", "r²SCAN single point with band energies (110 atoms, 1 k-point, bands at 1 k-point): 17 s on 16 vCPUs (AMD EPYC).", "The learned potential PET-MAD, relaxations of the shaken end members, with the choice of their supercell (110 atoms): 71 s on 4 vCPUs (Intel Xeon).", "HSE06 single point with band energies, 4 runs (2 atoms, bands at 1 k-point): from 6 s (6×6×6 k-mesh) to 8 s (9×9×9 k-mesh) on 16 vCPUs (Intel Xeon), summing to 26 s.", "icet and the learned potential PET-MAD, search for a special quasirandom structure, and its relaxation to start DFT from (110 atoms): 37 s on 4 vCPUs (Intel Xeon).", "r²SCAN+SOC single point with band energies, 2 runs (2 atoms, 55 k-points, bands at 1 k-point): 3 to 5 s each on 4 vCPUs (AMD EPYC).", "r²SCAN+SOC single point with band energies (110 atoms, 1 k-point, bands at 1 k-point): 81 s on 16 vCPUs (AMD EPYC).", "HSE06 single point with unfolded bands (110 atoms, 1 k-point, bands at 1 k-point): 21 min on 32 vCPUs (AMD EPYC).", "Together these used 13 vCPU-hours.", "Its runs, timed or not, include those on its pure end members."]}}